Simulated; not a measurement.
{"formula": "Cs2PdSe8", "space_group": "I4_1/acd", "property": "the paramagnet's gap, local moments and mass enhancement, from its d electrons' repulsion", "method": {"name": "DFT+DMFT, starting from the crystal as relaxed in r²SCAN+rVV10", "program": "w2dynamics 1.1.5; Quantum ESPRESSO 7.5; TRIQS 4.0.2", "settings": {"double_counting": "fixed", "bands": "pbesol", "kelvin": 600, "anion_u": true}, "run_in": "PBEsol+DMFT at 600 K with a fixed double counting", "by_quantity": ["band gap: PBEsol+DMFT at 600 K with a fixed double counting, paramagnetic"], "in_general": "Dynamical mean-field theory solves open d shells' density–density repulsion by quantum Monte Carlo, without magnetic order, spin–orbit coupling or correlations between atoms. It starts from DFT, with a fixed U lowering anions' p levels. U is from linear response (±0.5 eV), and J 70% of the atom's. Gaps are mostly within 1 eV of measurement (Fe₂O₃'s is nearly doubled), γ within about threefold. Some Mott insulators stay metallic. This calculation starts from PBEsol's bands. In our tests its gaps on r²SCAN's and PBEsol's bands differed by up to about 0.8 eV, either way. On r²SCAN's its γ was lower in 9 of 10 metals, typically by 15%, and so further below measurement in 8. On r²SCAN's bands over a third of the high-spin oxides of Mn, Fe and Co didn't settle, and so got no values. On PBEsol's, the fluoride MnF₂'s gap is 2 to 4 eV too narrow. Quantum ESPRESSO gives the bands and U. TRIQS gives the orbitals and lattice sums, and w2dynamics the Monte Carlo, which TRIQS repeats. Our own scripts run the loop, fit the self-energy, and derive gaps, masses and γ.", "caveats": ["A broad band may give none, though it holds many states. The gap is found from a self-energy that is continued from imaginary frequencies, so gaps that differ by under about 0.4 eV may differ only by noise.", "Hund's coupling, the double counting and the use of a U on anions were chosen here to suit measured gaps, masses and heat capacities, perhaps including this crystal's."]}, "notes": ["DFT+DMFT of the paramagnet at 600 K, by w2dynamics and TRIQS on Quantum ESPRESSO's PBEsol bands without spin. The p levels are lowered by a fixed U, from linear response in other compounds: 3 eV on Se. The d shells have U from linear response and J at 70% of the free atom's: 5.5 and 0.70 eV for Pd. The double counting is fixed at the bands' own d counts, which holds the shells near those, in place of the density's feedback."], "structure": {"origin_choice": 2, "cell": {"a": 15.015, "c": 12.819}, "sites": [["Cs", "16f", 0.1164, 0.3664, 0.125], ["Pd", "8a", 0, 0.25, 0.375], ["Se", "32g", 0.0295, 0.0902, 0.8856], ["Se", "32g", 0.0953, 0.0031, 0.343]], "relaxed_in": "r²SCAN+rVV10", "starting_structure": "a calculated one from the Materials Project"}, "values": {"paramagnet's_state_by_DMFT_(insulator_semimetal_bad_metal_damped_metal_or_Fermi_liquid)": "insulator", "paramagnet's_gap_by_DMFT_in_eV": 1.8, "magnetic_ions'_share_of_the_states_at_the_poorer_edge_of_the_gap_by_DMFT_taken_as_0_if_there_is_no_gap_or_a_wide_band_sets_it_in_%": 0, "mass_enhancement_by_DMFT": null, "electronic_heat_capacity_coefficient_γ_by_DMFT_per_formula_unit_in_mJ/(mol_K²)": null, "paramagnet's_largest_lasting_local_moment_along_one_axis_by_DMFT_in_μB": 0.0, "largest_instantaneous_local_moment_along_one_axis_by_DMFT_in_μB": 0.78}, "notes_on_the_results": {"notes": ["The paramagnet is an insulator, with a gap of 1.8 eV, where the bands have a gap of 1.7 eV. In their nearest 0.5 eV, the main bodies of states are 14% Pd d on the filled side and 19% Pd d on the empty one.", "Pd's d shell holds 9.30 electrons with its share of the bonds (9.20 in the bands), and that number fluctuates by ±0.64. Electrons in each orbital, lowest level first (x and y lie about along the site's four shortest bonds): dxy 1.94; dz² 1.97; dxz and dyz 1.98 × 2; dx²−y² 1.42.", "Pd's moment is 0.78 μB at any instant, as a root mean square along one axis, and 0.02 μB of that lasts rather than being screened. Its d states peak at about −4.6, −3.1, −1.9 and +1.1 eV from the middle of the gap. Peaks that lie over 1 eV away are rough, and may merge. A broad band may give none, though it holds many states. The gap is found from a self-energy that is continued from imaginary frequencies, so gaps that differ by under about 0.4 eV may differ only by noise."]}, "run_times": {"this_calculation": ["Quantum ESPRESSO, DFPT@PBEsol linear-response Hubbard U with its ground state (44 atoms, 1 perturbed atom, coarse k- and q-meshes): 68 min on 16 vCPUs (AMD EPYC)."]}}